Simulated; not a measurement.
{"formula": "Ta6NiSn2", "space_group": "P-62m", "property": "electric field gradients and quadrupole couplings", "method": {"name": "r²SCAN", "program": "our DFT code", "known_error": "In our tests on 74 crystals, 83 quadrupole couplings of various elements lay typically 10% from the measured ones, and within 25% four times in five, though small ones can be far off."}, "notes": ["The gradients are for atoms at rest. Vzz is the tensor's principal value of largest size. A coupling is the size of eQVzz/h, for the isotope's tabulated quadrupole moment Q (Stone, IAEA, INDC(NDS)-0833, 2021). A site's number counts its element's sites in the structure's order.", "Spin–orbit coupling is left out, which can move the gradients at and beside Ta and Sn. In our tests it moved some heavy elements' by next to nothing, and Bi's in Bi₂Se₃ by over half.", "The gradient at Ni is less sure than the known error says. In our repeats of gradients over 0.3 × 10²¹ V/m² that passed our other checks, our DFT code's and VASP's sizes differed by over a quarter at 17 of 48 sites of Ni and 12 of 44 of Ir, against 4% of all others."], "caution": "Some of these results are doubtful; see the notes after them.", "values": {"sites": {"Ta1": {"Vzz_1e21_V_per_m2": 19.6, "asymmetry": 0.45, "isotope": "181Ta", "quadrupole_coupling_size_MHz": 1504, "highest_NQR_line_MHz": 316}, "Ta2": {"Vzz_1e21_V_per_m2": 1.32, "asymmetry": 0.14, "isotope": "181Ta", "quadrupole_coupling_size_MHz": 101, "highest_NQR_line_MHz": 21.6}, "Ni": {"Vzz_1e21_V_per_m2": -4.31, "asymmetry": 0.0, "Vzz_axis": "along c", "isotope": "61Ni", "quadrupole_coupling_size_MHz": 16.9, "highest_NQR_line_MHz": 8.45}, "Sn": {"Vzz_1e21_V_per_m2": 9.96, "asymmetry": 0.0}}}, "structure": {"cell": {"a": 7.345, "c": 3.475}, "sites": [["Ta", "3f", 0.3818, 0, 0], ["Ta", "3g", 0.7588, 0, 0.5], ["Ni", "1a", 0, 0, 0], ["Sn", "2d", "1/3", "2/3", 0.5]], "relaxed_in": "r²SCAN", "starting_structure": "a calculated one from the Alexandria database"}, "ground_state": {"method": "r²SCAN", "program": "our DFT code", "energy_above_hull_meV_per_atom": 95, "magnetic_order": "none"}, "notes_on_the_results": {"notes": ["By Löwdin's projections, Ni's d orbitals hold 8.65 electrons, and dxy + dx²−y² − (dxz + dyz)/2 − dz² is −0.03, with z along the axis of Vzz. These counts move charge from anions to cations, so they compare only between sites with like neighbours, and to about 0.03 electron. A positive imbalance makes Vzz more positive, but uneven p orbitals, which aren't counted, often outweigh it.", "At Ta1, Ta2 and Sn, a coarser mesh of k-points may change the gradient by up to a quarter, or by 0.04 × 10²¹ V/m² where it is small."]}, "run_times": {"this_property": ["Our DFT code, r²SCAN single point with electric field gradients (9 atoms, 2,904 k-points): 34 s on 16 vCPUs (Intel Xeon).", "Our DFT code, r²SCAN single point with electric field gradients (9 atoms, 1,458 k-points): 75 s on 4 vCPUs (Intel Xeon).", "Our DFT code, r²SCAN single point (9 atoms, 686 k-points): 35 s on 4 vCPUs (AMD EPYC).", "Together these used 16 vCPU-minutes."]}}